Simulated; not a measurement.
{"fragment": "N2", "formula": "N2", "face": "Mo(110)", "about": "Part of a network of reactions for the thermal atomic layer deposition of Mo on itself. The slab was cut from the crystal at rev-vdW-DF2's lattice (a = 3.149 Å), and is 6.7 Å thick, with its lowest 50% of atoms held. In rev-vdW-DF2's tests of this slab with Cl, CO and an adatom, a finer k-mesh than the energies' moved an energy of adsorption by up to 0.03 eV (1.5%), a wider cell (where the site was the same) by 0.02 eV (0.8%), and more held layers by 0.02 eV (0.9%), where the percentages are of those energies' mean size. ", "method": "Plane-wave PAW DFT. rev-vdW-DF2 made the structures and vibrations, from starts that learned potentials proposed, and r²SCAN+rVV10, optB88-vdW and RPBE are single points on those structures. optB88-vdW is close kin to rev-vdW-DF2, so their agreement shows little, and RPBE has no dispersion, so it binds large fragments too weakly. A star marks what is adsorbed. Each fragment is alone in its cell on a clean face, where a film that grows is crowded and rough. Energies are electronic, with no zero-point energy unless they say so. The slab is Mo64, with its lowest 32 atoms held, in a cell of 1.12 nm² by 22.5 Å, with a dipole correction. Its k-mesh is 2×2 shifted for structures and 3×3 for energies, which are extrapolated from a Gaussian smearing of 0.2 eV. Each energy had a search for lower electronic states. rev-vdW-DF2's also tested for a magnet, and the other methods have spin only where it found one. Free molecules and solids were relaxed in rev-vdW-DF2 too, in cells and meshes of their own, and each method has one cutoff for them and the slab. Atoms count as bonded within 1.22 times the sum of their covalent radii plus 0.1 Å, and hollows of different stacking aren't told apart. Wavenumbers are with the slab held still, so by the reduced mass the stretch of a bond to one of its atoms is too low, by up to about half where that atom is much the lighter.", "search": "The learned potential PET-MAD relaxed 40 starts, which were made by docking it at random sites. It then tried 16 changes to the lowest. Another learned potential relaxed 48 more starts. DFT relaxed 2 of the proposed structures.", "known_errors": ["Against 9 binding energies of H, O and small molecules on Ru, Rh and Ir, derived from measurements, the mean absolute error was 0.33 eV (29% of the mean size) in rev-vdW-DF2, 0.49 (43%) in r²SCAN+rVV10, 0.33 (29%) in optB88-vdW and 0.29 (25%) in RPBE. In rev-vdW-DF2, all of them were too strong. RPBE's error is mostly that of NH₃ and two alkanes, which it binds too weakly or not at all. In rev-vdW-DF2, 7 differences between them of over 0.2 eV (0.61 on average) were 25% off, and 100% had the right sign. So rev-vdW-DF2 missed our pass mark (0.2 eV and 25%, with differences under 50% off and 85% right in sign). Trends between faces are barely tested. No measured case had a halogen, a precursor or a large ligand, or was on Mo or a compound.", "A random 75 early fragments were searched again, about three times as hard and from another seed. In rev-vdW-DF2 that found a state over 0.1 eV lower (3% of a mean formation energy) in 6 of them, by at most 0.8 eV. The larger ones among them had had about 50 to 65 starts on PET-MAD, where later ones have 112."], "adsorption_energy_eV": {"reaction": "N2(g) → N2*", "rev-vdW-DF2": -1.61, "r²SCAN+rVV10": -1.8, "optB88-vdW": -1.5, "RPBE": -0.78, "range": "1.02 eV, 72% of their mean size (0.30 eV without RPBE)", "signs": "agree"}, "formation_energy_eV": {"reaction": "2 NH3(g) → N2* + 3 H2(g)", "rev-vdW-DF2": 0.08, "r²SCAN+rVV10": 0.19, "optB88-vdW": 0.05, "RPBE": 0.83, "range": "0.78 eV, 271% of their mean size (0.14 eV without RPBE)", "signs": "agree"}, "desorption": {"about": "Whole, by detailed balance with an ideal gas, assuming that every collision sticks with no barrier, on 15 sites a nm². It may react sooner. The adsorbate's atoms vibrate harmonically on a rigid slab, with imaginary modes and those under 50 cm⁻¹ raised to that, which understates the entropy of what is loosely bound.", "°C": [200, 300, 400], "rev-vdW-DF2_zero_point_change_on_adsorbing_eV": 0.02, "free_energy_of_adsorption_at_10_Pa_eV": {"rev-vdW-DF2": [-0.45, -0.2, 0.04], "r²SCAN+rVV10": [-0.64, -0.39, -0.15], "optB88-vdW": [-0.34, -0.09, 0.15], "RPBE": [0.39, 0.63, 0.87]}, "log10_rate_constant_per_s": {"rev-vdW-DF2": [-0.6, 2.4, 4.4], "r²SCAN+rVV10": [-2.6, 0.7, 3.0], "optB88-vdW": [0.6, 3.3, 5.2], "RPBE": [8.3, 9.7, 10.6], "range": [10.9, 9.0, 7.6], "range_without_RPBE": [3.2, 2.6, 2.2]}}, "in_rev-vdW-DF2": {"bonded": "N to 3 Mo (×2)", "bonds_to_the_slab_Å": {"N1–Mo(s)": [2.06, 2.22, 2.22], "N2–Mo(s)": [2.06, 2.22, 2.22]}, "own_bonds_Å": {"N1–N2": 1.31}, "bader_charge_e": -1.41, "bader_charges_e": {"N1": -0.71, "N2": -0.71}, "work_function_eV": {"clean": 4.84, "with_it": 4.88}, "d_band_centre_of_the_bonded_atoms_when_clean_eV": -0.21, "largest_move_of_a_slab_atom_Å": 0.1, "wavenumbers_cm-1": "264 305 309 355 379 1111", "poses_and_their_eV_above_it_on_the_structures_mesh": [["N to 3 Mo (×2)", 0.0], ["N to 3 Mo; N to 2 Mo", 0.4]], "structure_Å": "N1 0.00 0.00 1.34; N2 -1.07 0.76 1.34; Mo(s) -1.49 -0.98 0.01; Mo(s) 1.33 -0.94 0.08; Mo(s) 0.42 1.73 0.01; Mo(s) -2.40 1.70 0.08"}, "run_times": ["a search for a fragment's poses with the learned potential PET-MAD (66 atoms): 85 s on 16 vCPUs (AMD EPYC).", "relaxations with a learned potential, and not DFT (66 atoms): 4 s on one shared H100.", "rev-vdW-DF2 relaxation of a slab, 3 runs (64 to 66 atoms): 29 to 38 s each on 16 vCPUs (AMD EPYC).", "rev-vdW-DF2 single point on a slab, with a search for lower electronic states, 3 runs (64 to 66 atoms): 19 to 242 s each on 16 vCPUs (AMD EPYC).", "r²SCAN+rVV10 single point on a slab, with a search for lower electronic states, 2 runs (64 to 66 atoms): 97 to 123 s each on 16 vCPUs (AMD EPYC).", "optB88-vdW single point on a slab, with a search for lower electronic states, 2 runs (64 to 66 atoms): 37 to 42 s each on 16 vCPUs (AMD EPYC).", "RPBE single point on a slab, with a search for lower electronic states, 2 runs (64 to 66 atoms): 32 to 42 s each on 16 vCPUs (AMD EPYC).", "rev-vdW-DF2 force constants of an adsorbate by finite differences in the DFT code (66 atoms): 137 s on 16 vCPUs (AMD EPYC)."]}